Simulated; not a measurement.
{"formula": "CaLaAgTe3", "space_group": "P2_1/m", "property": "point defect", "of": {"defect": "Ca on La's site"}, "method": {"name": "r²SCAN+rVV10 supercell at one k-point, searched from several starting structures in PBEsol, corrected for its size, and set against HSE06's band edges", "program": "VASP 6.6.1, with our DFT code for the band edges and the permittivity, and pydefect 0.10.1 for the correction"}, "notes": ["Charges from +1 to −1 were calculated, in a supercell of 48 atoms whose images lie 11.7 Å apart. There, at one mean-value k-point, away from Γ, VASP relaxed eight defect structures with PBEsol, and then, with r²SCAN+rVV10, the best at each charge that the defect held. A relaxation stops, often at its first step in the second functional, once it is predicted to gain under 4 meV more in the first or 8 meV in the second, and that gain is counted. One that runs out of steps may have up to 50 meV left. The size correction (after Kumagai and Oba) uses a static permittivity of 12.6 to 17.5 by axis.", "Only the nearest neighbours are listed, so longer bonds may be left out.", "The remaining notes are on the crystal's structure and ground state.", "r²SCAN+rVV10 puts Cu's and Ag's filled d levels too high, so such a compound's gap is typically 0.6 to 1.1 eV too narrow, and can close.", "With spin–orbit coupling a gap in r²SCAN+rVV10 is usually too narrow, so it needn't be nearer the real one than the gap without."], "caution": "Some of these results are doubtful; see the notes after them.", "structure": {"cell": {"a": 8.944, "b": 4.37, "c": 9.805, "beta": 102.97}, "sites": [["Ag", "2e", 0.0803, 0.25, 0.0794], ["Ca", "2e", 0.6685, 0.25, 0.6651], ["La", "2e", 0.1865, 0.25, 0.7419], ["Te", "2e", 0.0867, 0.25, 0.3697], ["Te", "2e", 0.5815, 0.25, 0.3374], ["Te", "2e", 0.7459, 0.25, 0.9963]], "relaxed_in": "r²SCAN+rVV10", "starting_structure": "a calculated one from the Alexandria database"}, "values": {"host_band_gap_eV": 1.25, "stable_charges": [0, -1], "transition_levels": [{"charges": "0/-1", "above_valence_band_eV": 0.03, "below_conduction_band_eV": 1.22, "kind": "shallow acceptor"}], "formation_energy_with_fermi_level_at_valence_band_top_eV": {"0": 0.96, "-1": 1.0}, "formation_energy_with_fermi_level_in_mid_gap_eV": 0.37, "growth_for_these_energies": {"favours_the_defect": "most", "chemical_potentials_from_elements_at_0_K_eV": {"Ca": -3.61, "La": -4.44}, "in_equilibrium_with": ["the phases into which the crystal would decompose, in its place", "elemental Ag", "solid CaTe from the Materials Project", "solid LaTe₂ from the Materials Project", "solid Ag₂Te from the Materials Project"]}, "opposite_growth": {"chemical_potentials_from_elements_at_0_K_eV": {"Ca": -3.5, "La": -4.22}, "in_equilibrium_with": ["the phases into which the crystal would decompose, in its place", "solid CaTe from the Materials Project", "solid LaTe₂ from the Materials Project", "solid La₆Te₁₁ from our own calculations"], "adds_to_formation_energy_eV": 0.11}}, "ground_state": {"method": "r²SCAN+rVV10", "program": "our DFT code", "energy_above_hull_meV_per_atom": 21, "magnetic_order": "none"}, "notes_on_the_results": {"notes": ["Aligned by the mean electrostatic potential, HSE06's valence-band top lies 0.23 eV below r²SCAN+rVV10's, and its conduction-band bottom 0.07 eV above r²SCAN+rVV10's, whose gap is 0.95 eV with the supercell's settings. These values leave out spin–orbit coupling, which narrows the ground state's gap by 0.20 eV. Unless it is said below, a deep level stays put while those edges move, so its depth changes by that edge's shift.", "The level (0/−1) is shallow: no deeper state of its hole was found by a search that began in PBEsol, and a hydrogen-like model with a calculated band mass of 0.52 free-electron masses binds it by roughly 0.031 eV.", "At a charge of −1, it has 7 Te at 3.22 to 3.55 Å and 3 Ag at 3.67 to 3.97 Å, where La had 7 Te at 3.23 to 3.56 Å and 3 Ag at 3.64 to 3.93 Å.", "These energies put the crystal 21 meV per atom above its competing phases of other formulas, which is within the functional's error, so it is taken as level with them, which narrows the chemical potentials' range or fixes them.", "Much of the conduction-band bottom lies on La, whose 4f levels r²SCAN+rVV10 misplaces, so the defect's levels are less sure than usual.", "With the Fermi level less than 0.26 eV below the conduction-band bottom its energy is below zero, so it would form until it had pushed the Fermi level back."], "on_the_method": {"known_error": "This sort of defect wasn't checked systematically, but donors' levels deeper than 0.1 eV were 0.4 eV from measured ones on average, and anion vacancies' 0.6 eV; formation energies were 0.5 eV off for Schottky and Frenkel pairs, nearly all in halides, and a like calculation of neutral oxygen vacancies was 0.8 eV off."}}, "run_times": {"this_property": ["Our DFT code, r²SCAN single point, 2 runs (12 atoms): 14 s (24 k-points) and 23 s (100 k-points) on 4 vCPUs (AMD EPYC).", "Our DFT code, r²SCAN single point with band energies, 2 runs (12 atoms, 72 k-points): 11 s (bands at 33 k-points) and 19 s (bands at 124 k-points) on 16 vCPUs (AMD EPYC).", "Our DFT code, r²SCAN single point with band energies, 2 runs (12 atoms): 15 s (48 k-points, bands at 4 k-points) and 20 s (72 k-points, bands at 22 k-points) on 4 vCPUs.", "Our DFT code, HSE06 single point with band energies (12 atoms, 48 k-points, bands at 3 k-points): 2.3 min on 32 vCPUs (Intel Xeon).", "Our DFT code, HSE06 single point (12 atoms, 48 k-points): 97 s on 32 vCPUs (Intel Xeon).", "Our DFT code, r²SCAN DFPT Γ-point phonons, permittivity and Born charges with their ground state (12 atoms, 72 k-points, further k-points of its own for the field's response): 1.9 min on 16 vCPUs (AMD EPYC).", "pydefect, finite-size charge corrections, 7 runs: 2 s each on 4 vCPUs (AMD EPYC), summing to 14 s.", "Its runs, timed or not, include those on the perfect crystal, and any on an element, but not those behind its hull of competing phases."]}}